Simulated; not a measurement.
{"formula": "Eu2Cd2As3", "space_group": "C2/m", "property": "magnetic ground state among collinear orders", "method": {"name": "r²SCAN+rVV10", "program": "dft", "known_error": "On compounds whose moments are Eu's in our tests, it told rightly whether a magnet has a net moment or is an antiferromagnet in 40 of 65, gave a net moment to 25 of the 51 antiferromagnets, and gave moments to all 6 that have no magnetic order. Its competing phases and elements may have used any of our builds. Put on one zero, their energies agreed within 0.13 meV per atom in nine of ten, but about one magnetic run in fifty ended in another state."}, "notes": ["The moments are spins alone, and a site's is that within a sphere whose radius is about 0.4 of its atom's shortest bond.", "A label such as Eu1 counts that element's sites, in the structure's order.", "The polarisation is averaged over about 0.1 eV.", "r²SCAN can make the volume of a compound of divalent Eu 5% too small."], "caution": "Some of these results are doubtful; see the notes after them.", "structure": {"cell": {"a": 16.051, "b": 4.386, "c": 12.2, "beta": 126.2}, "sites": [["Eu", "4i", 0.1041, 0, 0.4519], ["Eu", "4i", 0.23, 0, 0.8274], ["Cd", "4i", 0.0918, 0, 0.1606], ["Cd", "4i", 0.4517, 0, 0.1836], ["As", "4i", 0.1293, 0, 0.9744], ["As", "4i", 0.3378, 0, 0.6798], ["As", "4i", 0.4167, 0, 0.3791]], "relaxed_in": "r²SCAN+rVV10", "starting_structure": "a measured one from the Crystallography Open Database"}, "values": {"magnetic_order": "ferromagnetic", "kind_of_order_is_decided_in_this_method": false, "net_moment_μB_per_formula_unit": 13.97, "magnetisation_T": 0.94, "site_moments_μB": {"Eu1": 6.83, "Eu2": 6.81, "As2": -0.04}, "spin_polarisation_at_fermi_level_percent": 62, "list_of_orders": [{"order": "parallel spins", "energy_meV_per_magnetic_atom": 0}, {"order": "spins opposed in none of the Eu1–Eu2 pairs at 3.76 Å, none of the Eu1–Eu1 pairs at 4.14 Å, none of the Eu2–Eu2 pairs at 4.45 Å and all of the Eu1–Eu1 pairs at 4.65 Å", "energy_meV_per_magnetic_atom": 3.7}, {"order": "spins opposed in none of the Eu1–Eu2 pairs at 3.76 Å, none of the Eu1–Eu1 pairs at 4.14 Å, all of the Eu2–Eu2 pairs at 4.45 Å and none of the Eu1–Eu1 pairs at 4.65 Å", "energy_meV_per_magnetic_atom": 5.1}, {"order": "spins opposed in all of the Eu1–Eu2 pairs at 3.76 Å, all of the Eu1–Eu1 pairs at 4.14 Å, none of the Eu2–Eu2 pairs at 4.45 Å and none of the Eu1–Eu1 pairs at 4.65 Å", "energy_meV_per_magnetic_atom": 11.5}]}, "ground_state": {"method": "r²SCAN+rVV10", "program": "dft", "energy_above_hull_meV_per_atom": 6}, "notes_on_the_results": {"notes": ["By their coarse meshes of k-points, the list's energies can be several meV off.", "The magnetic order is undecided, since the lowest states are too close to rank with confidence. One of them has opposed spins and no net moment, and the values are for another.", "This is the lowest state found from 24 collinear starts. The list's distances and energies, per Eu, are from rougher runs with fewer k-points, on the structure relaxed from parallel spins. With the full k-points, and relaxed only where that promised a gain, the best other state lies 3.7 meV per Eu higher. The list leaves out further states, from +6.2 up.", "It isn't a half-metal: the minority spin has a gap of 0.62 eV, but the Fermi level lies 0.13 eV above it. r²SCAN puts europium's filled 4f states too high, which often closes a gap, and then makes its magnetic order and spin polarisation unreliable. In that functional the crystal's electrons nearly fill whole bands, so the real one may well be a semiconductor.", "r²SCAN+rVV10 can choose the wrong magnetic order in a metal."]}}